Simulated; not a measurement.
{"material": "amorphous SiO₂/largely crystalline HfO₂ with an oxide layer of Li, at 3.6×10¹⁴ cations/cm²", "family": "thinner and thicker dipole layers between amorphous silica and largely crystalline hafnia", "design": {"dopant": "Li", "codopant": null, "share": 50, "cations": 4}, "added_cations_1e14_per_cm2": {"Li": 3.63}, "method": "Learned potentials made this structure. NEP89 quenched the two films, and PET-MAD relaxed them, and then, with every mass set to 25 u, melted the middle of the stack at 5000 K, held it at 3200 K for 4.5 ps, cooled it to 1400 K in 9 ps and then to 100 K, and relaxed it. r²SCAN at 500 eV (PAW, Γ point, dipole correction) then relaxed it for up to 12 steps, towards 0.12 eV/Å. Atoms tagged 0 stayed where the potentials put them, and those tagged 2 moved as one body. The undoped stacks' and crystalline oxides' values were calculated beforehand in the DFT code, with the same PAW files. A threshold shift is the vacuum step of a blank, which is the same stack with a layer of HfO₂, less this stack's. The blank's layer has as many cations as this one. What HSE06 adds to the blank is taken from a blank with eight. No cell was tested for whether bonds still join the silica to the hafnia.", "check_against_measurements": "At this dose the method failed its check. With La, Al and Y, mean shifts from the blank were 0.165 V off, where predicting no shift gives 0.166, though the three came out in the measured order. From the stack with no layer, which wasn't the check's zero, they were 0.05 V off. The measured values were interpolated or scaled from other doses, and the other elements and quantities are unchecked at this one. No measured shift was compared for Li.", "limits": "There is no silicon channel, gate metal or fixed charge, and the layer was put at the interface by hand. The potentials have no explicit long-range electrostatics. PET-MAD's energies favour large dipoles more than r²SCAN's do, so it probably exaggerates differences between layers. The slab's free faces can set its gap. The melt's height is fixed by an assumed volume for each oxide, which the added thickness mostly repeats.", "note": "This is one small glass. Its step scatters from glass to glass by 0.6 to 1.2 V, depending on the layer, so only the mean of many is a prediction. A state's shares are as the DFT code divides it among the atoms, and another division would give other shares.", "zero_of_the_shifts": "The blank only adds HfO₂ to HfO₂, which should shift nothing, yet its vacuum step lies 0.21 ± 0.05 V from that of the stack with no layer, for an unknown cause. So the zero of these shifts is unsure by about that much, and those from the blank were mostly more negative than the measured ones.", "threshold_shift_of_all_cells_V": {"mean": -0.721, "standard_error": 0.085, "cells": 127, "mean_from_the_stack_with_no_layer": -0.509}, "r2SCAN": {"vacuum_step_hafnia_less_silica_eV": 0.143, "slab_gap_eV": 3.07, "highest_filled_state_shares": {"Si": 0.0, "O": 0.96, "Hf": 0.04, "Li": 0.0}, "lowest_empty_state_shares": {"Si": 0.0, "O": 0.39, "Hf": 0.61, "Li": 0.0}, "threshold_shift_V": -0.809, "largest_force_left_eV_per_angstrom": 0.375, "dopants": {"Li": {"effective_coordination_number": 2.94, "oxygen_bond_angstrom": 1.899, "share_of_its_oxygens_on_Si": 1.0, "share_of_its_oxygens_on_Hf": 0.11}}, "Si_O_Si_bridges": 42, "oxygens_on_one_Si": 12, "O_O_bonds": 0}, "structure_from_the_learned_potentials": {"cell_angstrom": [10.5, 10.5, 27.0], "elements": "Si O Si O O O O O O Si O O Si O O O Si O O O Si O O O Si O O O O O Si O Si Si Si Si Si Si O O O O O Si Si O O O Si O O Si O Si Si O O Si O Si O O O O Si O O O O O Si O O O O Hf O O O O Hf O O Hf O Hf Hf O O O O O Hf O Hf O Hf O Hf Hf Hf O Hf O Hf O Hf O Hf O O Hf O O Hf O Hf O O O O O O Hf Hf Hf Hf O O O O Hf O O O O O O O O O Hf O O Li Li O Li Li O", "tags": "110101100111101110000000111110101111000111001001001010011001101110010001122221121222121211112112111212122211222112112211121112211222222211112212111111", "positions_angstrom": [[0.133, 1.992, 13.501], [9.29, 1.969, 12.593], [9.562, 9.841, 6.501], [1.488, 4.486, 12.143], [8.583, 8.67, 5.893], [1.306, 1.949, 12.29], [0.699, 6.806, 12.092], [3.155, 3.699, 8.056], [9.185, 4.072, 5.796], [4.507, 4.119, 10.69], [2.463, 0.23, 10.048], [8.961, 8.051, 13.608], [7.852, 7.256, 9.514], [2.905, 9.26, 7.788], [3.928, 8.481, 9.889], [9.302, 4.082, 10.884], [2.592, 9.298, 9.371], [1.441, 1.63, 7.491], [7.373, 2.01, 5.975], [2.531, 6.176, 7.506], [7.741, 3.559, 6.427], [5.068, 5.57, 7.786], [2.299, 7.861, 5.565], [6.284, 1.317, 8.247], [1.199, 8.27, 11.611], [1.309, 3.021, 9.818], [8.154, 8.282, 10.836], [5.534, 3.361, 9.709], [7.001, 9.489, 12.903], [8.574, 0.166, 7.518], [5.595, 10.258, 13.146], [7.752, 3.458, 8.083], [4.09, 8.606, 11.472], [6.835, 2.558, 9.161], [6.022, 6.286, 11.644], [8.43, 3.005, 11.639], [7.122, 0.737, 6.99], [2.515, 6.272, 5.888], [0.587, 4.054, 7.511], [0.289, 9.425, 12.238], [5.037, 7.473, 12.067], [3.64, 5.299, 9.952], [2.121, 0.061, 5.587], [1.067, 1.28, 5.922], [0.841, 5.554, 13.193], [4.037, 5.784, 5.411], [10.129, 0.573, 5.588], [1.334, 8.388, 9.981], [3.575, 5.255, 8.34], [0.416, 9.106, 7.012], [7.281, 3.562, 12.62], [7.108, 8.424, 6.592], [1.749, 5.673, 14.509], [5.492, 5.781, 6.225], [1.964, 9.177, 6.462], [6.75, 7.275, 15.482], [4.75, 10.076, 11.745], [1.657, 3.068, 8.228], [7.347, 8.009, 8.151], [1.836, 3.156, 11.355], [9.101, 6.343, 9.286], [6.373, 9.893, 6.432], [6.56, 6.399, 10.137], [3.482, 2.983, 11.254], [7.873, 8.235, 12.428], [0.985, 2.749, 5.213], [1.237, 5.369, 5.34], [7.702, 2.093, 10.425], [6.233, 7.219, 5.959], [6.572, 4.59, 5.899], [0.334, 4.105, 5.911], [5.213, 4.656, 17.111], [4.37, 4.026, 14.426], [2.403, 8.201, 19.966], [0.64, 3.268, 21.781], [4.152, 7.087, 20.253], [5.897, 5.681, 19.767], [9.654, 9.569, 16.193], [2.404, 10.284, 16.369], [7.656, 0.461, 21.718], [6.153, 7.71, 17.215], [4.148, 3.272, 21.779], [0.646, 0.458, 21.724], [4.146, 1.836, 20.255], [9.785, 5.37, 13.589], [0.652, 7.084, 20.259], [0.281, 3.363, 16.643], [7.644, 3.27, 21.777], [7.429, 1.906, 18.159], [8.984, 3.975, 17.053], [1.532, 8.292, 14.947], [9.623, 6.881, 16.017], [9.394, 4.42, 21.354], [7.26, 6.644, 12.683], [7.013, 3.638, 17.1], [2.39, 0.424, 19.769], [9.246, 8.342, 17.623], [0.218, 3.101, 14.659], [6.079, 0.552, 17.592], [2.394, 4.419, 21.354], [10.416, 9.29, 14.402], [5.896, 2.952, 19.959], [1.187, 6.748, 16.332], [4.144, 5.711, 21.721], [0.642, 1.834, 20.252], [4.158, 8.519, 21.781], [8.287, 6.139, 14.659], [0.599, 7.635, 18.049], [5.897, 4.421, 21.348], [7.651, 8.52, 21.779], [5.902, 8.204, 19.958], [3.527, 4.606, 16.077], [0.623, 1.918, 18.015], [9.395, 5.68, 19.774], [2.468, 1.233, 17.594], [2.607, 2.818, 16.404], [9.405, 9.672, 21.35], [9.405, 8.202, 19.966], [6.266, 2.083, 15.98], [5.744, 1.314, 13.34], [7.297, 9.394, 17.536], [0.656, 8.517, 21.786], [5.243, 4.897, 11.892], [6.066, 3.1, 14.129], [3.456, 8.855, 15.61], [7.647, 1.836, 20.248], [5.905, 9.669, 21.349], [7.758, 6.982, 18.122], [7.247, 4.472, 15.183], [5.899, 0.427, 19.767], [7.643, 5.713, 21.726], [7.652, 7.087, 20.254], [4.148, 0.461, 21.723], [2.393, 2.948, 19.969], [9.4, 0.427, 19.763], [2.388, 5.676, 19.771], [3.365, 6.908, 16.38], [4.711, 9.525, 14.273], [4.359, 1.532, 18.131], [1.443, 4.932, 17.023], [0.646, 5.709, 21.731], [2.403, 9.67, 21.355], [4.816, 9.262, 17.101], [9.394, 2.954, 19.961], [9.784, 5.841, 10.968], [0.916, 0.388, 11.146], [0.36, 0.644, 14.298], [3.904, 1.027, 10.823], [9.281, 4.521, 9.05], [2.694, 8.47, 12.252]]}, "structure_after_r2SCAN": {"cell_angstrom": [10.5, 10.5, 27.0], "elements": "Si O Si O O O O O O Si O O Si O O O Si O O O Si O O O Si O O O O O Si O Si Si Si Si Si Si O O O O O Si Si O O O Si O O Si O Si Si O O Si O Si O O O O Si O O O O O Si O O O O Hf O O O O Hf O O Hf O Hf Hf O O O O O Hf O Hf O Hf O Hf Hf Hf O Hf O Hf O Hf O Hf O O Hf O O Hf O Hf O O O O O O Hf Hf Hf Hf O O O O Hf O O O O O O O O O Hf O O Li Li O Li Li O", "tags": "110101100111101110000000111110101111000111001001001010011001101110010001122221121222121211112112111212122211222112112211121112211222222211112212111111", "positions_angstrom": [[0.271, 1.975, 13.426], [9.518, 2.331, 12.472], [9.562, 9.841, 6.501], [1.622, 4.385, 12.037], [8.583, 8.67, 5.893], [1.498, 1.823, 12.268], [0.934, 6.728, 11.912], [3.155, 3.699, 8.056], [9.185, 4.072, 5.796], [4.596, 4.185, 10.691], [2.671, 0.284, 10.054], [9.311, 8.113, 13.468], [8.128, 7.22, 9.364], [2.905, 9.26, 7.788], [4.25, 8.655, 9.744], [9.449, 4.288, 10.617], [2.818, 9.361, 9.37], [1.441, 1.63, 7.491], [7.373, 2.01, 5.975], [2.531, 6.176, 7.506], [7.741, 3.559, 6.427], [5.068, 5.57, 7.786], [2.299, 7.861, 5.565], [6.284, 1.317, 8.247], [1.681, 8.125, 11.623], [1.392, 2.944, 9.815], [8.487, 8.19, 10.696], [5.595, 3.406, 9.694], [7.406, 9.58, 12.647], [8.574, 0.166, 7.518], [6.012, 10.3, 13.033], [7.752, 3.458, 8.083], [4.521, 8.595, 11.317], [6.867, 2.563, 9.164], [6.455, 6.204, 11.533], [8.625, 3.249, 11.466], [7.122, 0.737, 6.99], [2.515, 6.272, 5.888], [0.587, 4.054, 7.511], [0.979, 9.326, 12.383], [5.701, 7.619, 11.667], [3.656, 5.309, 9.944], [2.121, 0.061, 5.587], [1.067, 1.28, 5.922], [1.033, 5.507, 13.036], [4.037, 5.784, 5.411], [10.129, 0.573, 5.588], [1.657, 8.368, 10.005], [3.575, 5.255, 8.34], [0.416, 9.106, 7.012], [7.456, 3.821, 12.423], [7.108, 8.424, 6.592], [1.962, 5.779, 14.284], [5.492, 5.781, 6.225], [1.964, 9.177, 6.462], [7.162, 7.236, 15.463], [4.986, 10.095, 11.761], [1.657, 3.068, 8.228], [7.347, 8.009, 8.151], [1.992, 3.036, 11.324], [9.407, 6.466, 8.874], [6.373, 9.893, 6.432], [7.051, 6.134, 10.04], [3.64, 2.98, 11.247], [8.199, 8.229, 12.297], [0.985, 2.749, 5.213], [1.237, 5.369, 5.34], [7.842, 2.2, 10.379], [6.233, 7.219, 5.959], [6.572, 4.59, 5.899], [0.334, 4.105, 5.911], [5.871, 4.652, 17.159], [4.926, 4.132, 14.452], [3.167, 8.203, 19.826], [1.404, 3.269, 21.641], [4.916, 7.089, 20.113], [6.661, 5.683, 19.627], [10.512, 9.784, 16.302], [3.203, 10.488, 16.082], [8.42, 0.462, 21.578], [6.843, 7.778, 17.242], [4.912, 3.273, 21.639], [1.41, 0.46, 21.584], [4.91, 1.838, 20.114], [10.024, 5.255, 13.494], [1.416, 7.086, 20.119], [0.904, 3.361, 16.58], [8.408, 3.272, 21.637], [8.154, 1.898, 18.009], [9.623, 4.07, 16.931], [2.135, 8.429, 14.913], [10.194, 7.217, 15.737], [10.158, 4.422, 21.214], [7.616, 6.635, 12.644], [7.666, 3.647, 17.011], [3.154, 0.426, 19.629], [10.002, 8.475, 17.587], [0.722, 2.935, 14.627], [6.776, 0.593, 17.45], [3.158, 4.421, 21.214], [10.81, 9.2, 14.428], [6.66, 2.954, 19.819], [1.756, 6.751, 16.103], [4.908, 5.713, 21.58], [1.406, 1.836, 20.112], [4.922, 8.521, 21.641], [8.705, 6.222, 14.6], [1.28, 7.584, 17.9], [6.661, 4.423, 21.208], [8.415, 8.522, 21.639], [6.666, 8.206, 19.818], [4.186, 4.665, 16.174], [1.332, 1.935, 17.927], [10.159, 5.682, 19.633], [3.182, 1.268, 17.476], [3.26, 2.872, 16.359], [10.169, 9.674, 21.21], [10.169, 8.204, 19.826], [6.893, 2.088, 15.876], [6.139, 1.364, 13.237], [7.984, 9.438, 17.323], [1.42, 8.519, 21.646], [5.356, 5.052, 11.806], [6.548, 3.142, 14.071], [4.077, 8.845, 15.565], [8.411, 1.838, 20.108], [6.669, 9.671, 21.209], [8.527, 7.051, 17.997], [7.776, 4.479, 15.107], [6.663, 0.429, 19.627], [8.407, 5.714, 21.586], [8.416, 7.089, 20.113], [4.912, 0.462, 21.582], [3.157, 2.95, 19.829], [10.164, 0.429, 19.623], [3.152, 5.678, 19.631], [3.885, 6.83, 16.191], [5.334, 9.465, 14.218], [5.08, 1.559, 18.008], [2.035, 4.954, 16.88], [1.41, 5.711, 21.591], [3.167, 9.672, 21.214], [5.398, 9.211, 17.118], [10.158, 2.956, 19.821], [10.37, 5.916, 10.416], [1.182, 0.258, 11.208], [-0.016, 0.554, 14.019], [4.094, 1.052, 10.916], [9.218, 4.615, 8.834], [3.234, 8.061, 12.099]]}, "run_times": ["melt and quench of 2 cells with the learned potential PET-MAD, 64 runs (150 atoms): 2,123 to 4,184 s each on 4 vCPUs (AMD EPYC, Intel Xeon).", "r²SCAN relaxation, 127 runs (150 atoms): 63 to 584 s each on 16 vCPUs (AMD EPYC, Intel Xeon).", "HSE06 single point, 4 runs (150 atoms): 293 to 664 s each on 16 vCPUs (AMD EPYC)."]}